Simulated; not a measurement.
{"formula": "Li12Mg3Si4", "space_group": "I-43d", "property": "relaxed structure and formation energy", "method": {"name": "r²SCAN", "program": "dft", "known_error": "On alloys and other crystals with few anions or none in our tests, it missed measured formation enthalpies by 0.05 eV per atom and volumes by 1.5% on average. Its competing phases and elements may have used one too. Put on one zero, their energies agreed within 0.13 meV per atom in nine of ten, but about one magnetic run in fifty ended in another state."}, "notes": ["A learned potential took the relaxation's first steps, and DFT finished it. No distortion of lower symmetry was looked for, except any that an order of spins or orbitals brings, so the crystal may be unstable against one.", "The hull is built from a list of measured and predicted phases of these elements, in the same method. Most of those were relaxed by a learned potential and then loosely by DFT, which in a few left the potential's cell as it was.", "The states at the Fermi level are averaged over about 0.1 eV.", "The formation energy is relative to bcc Li, hcp Mg and diamond Si.", "Our list of phases has no other structure of this formula, so none was compared."], "structure": {"cell": {"a": 10.675}, "sites": [["Li", "48e", 0.0371, 0.3799, 0.1499], ["Mg", "12a", 0.375, 0, 0.25], ["Si", "16c", 0.2036, 0.2036, 0.2036]], "relaxed_in": "r²SCAN", "before_relaxation": {"source": "a measured one from the Crystallography Open Database", "space_group": "I-43d", "cell": {"a": 10.688}, "sites": [["Li", "48e", 0.045, 0.387, 0.148], ["Mg", "12a", 0.375, 0, 0.25], ["Si", "16c", 0.2105, 0.2105, 0.2105]]}}, "values": {"formation_energy_eV_per_atom": -0.243, "energy_above_hull_meV_per_atom": 18, "cohesive_energy_eV_per_atom": 2.49, "band_gap_eV": 0.0, "states_at_fermi_level_per_eV_per_atom": 0.08, "unenhanced_sommerfeld_coefficient_mJ_per_K2_per_mol_of_atoms": 0.2, "density_g_per_cm3": 1.47, "volume_Å3_per_atom": 16.0, "magnetic_order": "none", "dimensions_of_bonding": 3, "is_polar": false, "nearest_neighbours_Å": {"Li–Li": 2.63, "Li–Si": 2.65, "Li–Mg": 2.78}, "neighbours": {"Li": "8 Li at 2.63 to 3.34 Å, 3 Si (1 at 2.65, 1 at 2.75 and 1 at 2.78 Å) and 2 Mg at 2.78 and 2.80 Å", "Mg": "8 Li (4 at 2.78 and 4 at 2.80 Å) and 4 Si at 2.88 Å [distorted cuboctahedron]", "Si": "9 Li (3 at 2.65, 3 at 2.75 and 3 at 2.78 Å) and 3 Mg at 2.88 Å [distorted anticuboctahedron]"}, "lowest_mixture_of_other_formulas": [{"formula": "Li14MgSi4", "space_group": "I-42d", "share_of_atoms": 0.6, "formation_energy_eV_per_atom": -0.272, "structure_is_from": "the Materials Project"}, {"formula": "Li2MgSi", "space_group": "P6_3mc", "share_of_atoms": 0.337, "formation_energy_eV_per_atom": -0.28, "structure_is_from": "our own calculations"}, {"formula": "LiMg2", "space_group": "I4/mmm", "share_of_atoms": 0.063, "formation_energy_eV_per_atom": -0.056, "structure_is_from": "the Materials Project"}], "energy_above_that_mixture_meV_per_atom": 18}, "measured": ["Measured at an unlisted temperature: a = 10.688 Å (Izvestiya Akademii Nauk SSSR, Neorganicheskie Materialy 28, 988, 1992; COD 1536495). The relaxed volume is 0.4% smaller. In the measured cell, the relaxed fractional coordinates put every atom within 0.13 Å of its measured place.", "Measured: volume 16.06 Å³/atom (diffraction)."], "notes_on_the_results": {"notes": ["The relaxed crystal is itself among the listed phases, one from the Materials Project, and the Materials Project or the COD lists a sample in its space group.", "No moments survive from a start with parallel spins."]}, "run_times": {"relaxation_and_ground_state": ["The learned potential PET-MAD, first guess at the structure, which DFT may not use (38 atoms): 17 s on 4 vCPUs (AMD EPYC).", "r²SCAN single point, 2 runs (38 atoms): 31 s (4×4×4 k-mesh, light settings) and 33 s (3×3×3 k-mesh, spin-polarised) on 4 vCPUs (AMD EPYC).", "r²SCAN single point, 2 runs (38 atoms): 13 s (6×6×6 k-mesh) and 15 s (4×4×4 k-mesh, spin-polarised, light settings) on 16 vCPUs (AMD EPYC).", "r²SCAN relaxation, 2 runs (38 atoms): 10 s (4×4×4 k-mesh, 2 steps) and 13 s (32 k-points, 5 steps) on 16 vCPUs (AMD EPYC).", "r²SCAN single point with band energies (38 atoms, 5×5×5 k-mesh, bands at 32 k-points): 24 s on 16 vCPUs (AMD EPYC).", "Together these used 25 vCPU-minutes."]}}